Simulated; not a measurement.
{"formula": "Sc6SnAs3P2", "space_group": "C2/m", "property": "relaxed structure and formation energy", "method": {"name": "r²SCAN", "program": "dft", "known_error": "On compounds other than oxides and halides in our tests, it missed measured formation enthalpies by 0.06 eV per atom and volumes by 1.6% on average. Its competing phases and elements may have used any of our builds. Put on one zero, their energies agreed within 0.13 meV per atom in nine of ten, but about one magnetic run in fifty ended in another state."}, "notes": ["A learned potential took the relaxation's first steps, and DFT finished it. No distortion of lower symmetry was looked for, except any that an order of spins or orbitals brings, so the crystal may be unstable against one.", "The values with spin–orbit coupling rest on a further run, with no atom moved. All the others leave it out.", "The hull is built from a list of measured and predicted phases of these elements, in the same method. Most of those were relaxed by a learned potential and then loosely by DFT, which in a few left the potential's cell as it was.", "In our tests the cohesive energies of 22 transition metals missed by 0.4 eV per atom on average, and a compound carries its elements' errors in proportion.", "The states at the Fermi level are averaged over about 0.1 eV.", "A label such as Sc1 counts that element's sites, in the structure's order.", "Our list of phases has no other structure of this formula, so none was compared.", "r²SCAN puts grey tin, the reference for Sn, about 0.1 eV per atom too far below white tin, the metal (against the real difference in Mehl et al., arXiv:2010.07168). So a metal's formation energy can be about 0.1 eV too high for each Sn atom, as our fit to measured intermetallics also finds, with a wide scatter. That changes its energy above the hull only where elemental Sn is a competing phase."], "structure": {"cell": {"a": 16.845, "b": 3.84, "c": 7.858, "beta": 102.16}, "sites": [["Sc", "4i", 0.1699, 0, 0.5812], ["Sc", "4i", 0.1754, 0, 0.0985], ["Sc", "4i", 0.4946, 0, 0.728], ["Sn", "2a", 0, 0, 0], ["As", "2c", 0, 0, 0.5], ["As", "4i", 0.337, 0, 0.1657], ["P", "4i", 0.3311, 0, 0.6617]], "relaxed_in": "r²SCAN", "before_relaxation": {"source": "a calculated one from the Alexandria database", "space_group": "C2/m", "cell": {"a": 16.732, "b": 3.848, "c": 7.865, "beta": 100.81}, "sites": [["Sc", "4i", 0.1692, 0, 0.5828], ["Sc", "4i", 0.1774, 0, 0.1048], ["Sc", "4i", 0.4915, 0, 0.7252], ["Sn", "2a", 0, 0, 0], ["As", "2c", 0, 0, 0.5], ["As", "4i", 0.3396, 0, 0.162], ["P", "4i", 0.3299, 0, 0.659]]}}, "values": {"formation_energy_eV_per_atom": -1.399, "energy_above_hull_meV_per_atom": 77, "cohesive_energy_eV_per_atom": 4.97, "band_gap_eV": 0.0, "states_at_fermi_level_per_eV_per_atom": 0.22, "unenhanced_sommerfeld_coefficient_mJ_per_K2_per_mol_of_atoms": 0.53, "density_g_per_cm3": 4.51, "volume_Å3_per_atom": 20.7, "magnetic_order": "none", "formation_energy_with_spin_orbit_eV_per_atom": -1.401, "band_gap_with_spin_orbit_eV": 0.0, "states_at_fermi_level_with_spin_orbit_per_eV_per_atom": 0.22, "dimensions_of_bonding": 3, "is_polar": false, "nearest_neighbours_Å": {"Sc–As": 2.64, "Sc–P": 2.65, "Sc–Sn": 2.86}, "neighbours": {"Sc1": "3 P (1 at 2.65 and 2 at 2.70 Å) and 3 As (2 at 2.78 and 1 at 2.80 Å) [ScP₃As₃ octahedron]", "Sc2": "3 As (1 at 2.66 and 2 at 2.80 Å), 2 P at 2.71 Å and 1 Sn at 2.89 Å", "Sc3": "3 As (2 at 2.64 and 1 at 2.78 Å), 1 P at 2.69 Å, 2 Sn at 2.86 Å and 1 Sc at 3.63 Å [ScAs₃P, with angles of 91, 93 and 174°]", "Sn": "6 Sc (4 at 2.86 and 2 at 2.89 Å) [octahedron, angles 84 to 96°]", "As1": "6 Sc (4 at 2.64 and 2 at 2.80 Å)", "As2": "6 Sc (1 at 2.66, 3 at 2.78 and 2 at 2.80 Å)", "P": "6 Sc at 2.65 to 2.71 Å"}, "shortest_distances_of_other_pairs_Å": {"Sn–Sn": 3.84}, "lowest_mixture_of_other_formulas": [{"formula": "ScAs", "space_group": "Fm-3m", "share_of_atoms": 0.5, "formation_energy_eV_per_atom": -1.593, "structure_is_from": "the Materials Project"}, {"formula": "ScP", "space_group": "Fm-3m", "share_of_atoms": 0.333, "formation_energy_eV_per_atom": -1.693, "structure_is_from": "the Materials Project"}, {"formula": "ScSn", "space_group": "I4_1/amd", "share_of_atoms": 0.167, "formation_energy_eV_per_atom": -0.695, "structure_is_by_analogy": true}], "energy_above_that_mixture_meV_per_atom": 77}, "notes_on_the_results": {"notes": ["Through its 3 As and 3 P, Sc1 shares edges with 12 Sc, and corners with 6 Sc (Sc–P/As–Sc 173 to 180°). Through its 3 As and 2 P, Sc2 shares edges with 8 Sc, and corners with 9 Sc (Sc–P/As–Sc 93 to 177°). Through its 3 As and 1 P, Sc3 shares edges with 5 Sc, and corners with 10 Sc (Sc–As/P–Sc 93 to 180°). That count leaves out Sn.", "The formation energy is relative to hcp Sc (ferromagnetic in r²SCAN, unlike the real metal; the moments lower that metal by about 40 meV per Sc atom), grey Sn, black As (not its usual form) and black P (measured enthalpies usually start from red P or else from white P, which lies higher).", "No lower state came from starting with parallel spins."]}, "run_times": {"relaxation_and_ground_state": ["The learned potential PET-MAD, first guess at the structure, which DFT may not use (12 atoms): 10 s on 4 vCPUs (AMD EPYC).", "r²SCAN single point, 2 runs (12 atoms): 16 s (150 k-points, light settings) and 22 s (36 k-points, spin-polarised) on 4 vCPUs (Intel Xeon).", "r²SCAN single point, 3 runs (12 atoms): from 7 s to 11 s (both of those: 150 k-points, spin-polarised, light settings) on 16 vCPUs (AMD EPYC), summing to 26 s.", "r²SCAN relaxation, 2 runs (12 atoms, 4 steps): 10 s (160 k-points) and 12 s (392 k-points) on 16 vCPUs (AMD EPYC).", "r²SCAN single point with band energies (12 atoms, 200 k-points, bands at 282 k-points): 11 s on 16 vCPUs (AMD EPYC).", "r²SCAN single point with density of states (12 atoms, 80 k-points, 640-point k-mesh for the density of states): 7 s on 16 vCPUs (AMD EPYC).", "r²SCAN+SOC single point with density of states (12 atoms, 80 k-points, 640-point k-mesh for the density of states): 63 s on 16 vCPUs (Intel Xeon).", "Together these used 38 vCPU-minutes."]}}